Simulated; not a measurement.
{"formula": "Y3Mg3PdSi2", "space_group": "P-62m", "property": "optical response and colour of a metal", "method": {"name": "r²SCAN", "program": "dft", "known_error": "In our tests on 21 metals, its reflectance near 633 nm missed the measured one by 4 percentage points in the median, but by 19 to 28 in copper, TiN and AuAl₂, and in an earlier test by 38 in VN."}, "notes": ["The spectrum is that of independent particles, without local fields or spin–orbit coupling. The free electrons' damping isn't calculated, but taken as 0.1 eV. The transitions between bands are smeared by 0.1 eV, and their lifetimes, which would smooth peaks and dips, are left out.", "A reflectance is a flat surface's at normal incidence, and the colour is that of its mirror reflection in daylight. They and ε are means over polarisations. The film is free-standing and has that mean ε, and the sunlight is AM1.5G. The sphere is far smaller than the wavelength, and a value for a range is a mean over photon energy. The dip is the lowest clear local minimum from 390 to 750 nm, and its place is only rough.", "The lowest plasmon is taken as the first energy at which ε₁ rises through zero with an ε₂ under 2, or under 5 if that zero is sharp. The strongest peak of energy loss can lie far higher. Over 8 eV ε₁ often grazes zero, so the plasmon can be many eV wide, and another zero could have counted. Its energy hasn't been tested against measurement."], "structure": {"cell": {"a": 7.252, "c": 4.245}, "sites": [["Y", "3f", 0.4181, 0, 0], ["Mg", "3g", 0.7577, 0, 0.5], ["Pd", "1a", 0, 0, 0], ["Si", "2d", "1/3", "2/3", 0.5]], "relaxed_in": "r²SCAN", "starting_structure": "a guess, made by putting other elements into another crystal's structure, and relaxing or resizing it with learned potentials"}, "values": {"unscreened_plasma_energy_of_free_electrons_eV": 2.49, "least_unscreened_plasma_energy_over_polarisations_eV": 1.76, "polarisation_of_plasmon_and_onset": "along c", "lowest_plasmon_eV": 13.51, "interband_onset_eV": null, "reflectance_percent": {"450 nm": 52, "550 nm": 49, "633 nm": 49, "650 nm": 50}, "permittivity_at_633_nm": {"ε1": 5.9, "ε2": 20}, "dip_in_reflectance": {"wavelength_nm": 520, "reflectance_percent": 47}, "interband_ε2": {"0.5 eV": 23, "0.75 eV": 30, "1 eV": 30, "1.25 eV": 19, "1.5 eV": 19, "2 eV": 20, "3 eV": 13, "5 eV": 6.8}, "colour_CIELAB": {"L*": 75, "a*": 2, "b*": -3, "C*": 4}, "sunlight_absorbed_by_an_opaque_piece_percent": 49, "daylight_through_a_10_nm_film_percent": 24, "width_of_hyperbolic_range_eV": 0.0, "absorption_of_a_small_sphere_in_water_um2_per_um3": {"400 to 700 nm": 15, "700 to 1350 nm": 5.6}, "mean_interband_ε2_from_800_to_2500_nm": 24}, "ground_state": {"method": "r²SCAN", "program": "dft", "energy_above_hull_meV_per_atom": 0, "magnetic_order": "none"}, "notes_on_the_results": {"notes": ["The free electrons' plasma energy is 2.49 eV (1.8 across c and 3.5 along c). The plasmon is given for light polarised along c, where the crystal conducts best. That polarisation's ε₁ first rises through zero at 0.76 eV, but with an ε₂ of 19 that is too damped to count as a plasmon. The lowest zero that is sharp, or has little loss, is the plasmon at 13.51 eV.", "Up to 8 eV, the mean ε₂ of the transitions between bands has a local peak of 32 at 0.9 eV. For light polarised along c, the ε₂ of the transitions between bands is already over 1 at 0.3 eV, the lowest energy that is looked at, so no onset is given. A clear window, in which it stays under 1 just above the plasmon, is looked for only where the plasmon lies under 5 eV.", "At 633 nm, depending on the polarisation, it reflects 53% across c and 43% along c, a contrast of 10 points.", "The absorption of a small sphere of it in water has no strong, clear peak between 0.5 and 5 eV, but rises to 77 μm² per μm³ by 5 eV. The sphere's plasmon needs ε₁ near −3.5 and a small ε₂.", "From 2.20 eV to 2.99 eV, ε₁ is negative for one polarisation and positive for another, and that is the widest of several such stretches. But to count as hyperbolic it has to be larger in size than ε₂ in both, and no such range is 0.05 eV wide. Within that stretch it comes nearest at 2.84 eV, where ε is −5.6 + 13i across c and 10 + 17i along c."]}, "run_times": {"this_property": ["r²SCAN single point with independent-particle optics (9 atoms, 360 k-points, 121 bands, k·p interpolation between the k-points): 78 s on 4 vCPUs (AMD EPYC)."]}}